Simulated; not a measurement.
{"material": "amorphous SiO₂/largely crystalline HfO₂ with an oxide layer of 75% Po and 25% La", "family": "dipole layers between amorphous silica and largely crystalline hafnia", "design": {"dopant": "La", "codopant": "Po", "share": 75}, "added_cations_1e14_per_cm2": {"La": 1.81, "Po": 5.44}, "method": "Learned potentials made this structure. NEP89 quenched the two films, and PET-MAD relaxed them, and then, with every mass set to 25 u, melted the middle of the stack at 5000 K, held it at 3200 K for 4.5 ps, cooled it to 1400 K in 9 ps and then to 100 K, and relaxed it. r²SCAN at 500 eV (PAW, Γ point, dipole correction) then relaxed it for up to 12 steps, towards 0.12 eV/Å. Atoms tagged 0 stayed where the potentials put them, and those tagged 2 moved as one body. The undoped stacks' and crystalline oxides' values were calculated beforehand in the DFT code, with the same PAW files. A threshold shift is the vacuum step of a blank, which is the same stack with a layer of HfO₂, less this stack's.", "check_against_measurements": "This method missed its check: for six elements, differences between mean shifts were 0.32 V off, where 0.25 was allowed and predicting no change gives 0.44. That supports a large change's direction, and not its size. The other quantities are unchecked. No measured shift was compared for Po.", "limits": "There is no silicon channel, gate metal or fixed charge, and the layer was put at the interface by hand. The potentials have no explicit long-range electrostatics. PET-MAD's energies favour large dipoles more than r²SCAN's do, so it probably exaggerates differences between layers. The slab's free faces can set its gap. The melt's height is fixed by an assumed volume for each oxide, which the added thickness mostly repeats.", "note": "This is one small glass. Its step scatters from glass to glass by 0.6 to 1.2 V, depending on the layer, so only the mean of many is a prediction. A state's shares are as the DFT code divides it among the atoms, and another division would give other shares.", "zero_of_the_shifts": "The blank only adds HfO₂ to HfO₂, which should shift nothing, yet its vacuum step lies 0.26 ± 0.05 V from that of the stack with no layer, for an unknown cause. So the zero of these shifts is unsure by about that much, and those from the blank were mostly more negative than the measured ones.", "threshold_shift_of_all_cells_V": {"mean": -0.697, "standard_error": 0.066, "cells": 127, "mean_from_the_stack_with_no_layer": -0.438}, "r2SCAN": {"vacuum_step_hafnia_less_silica_eV": -0.183, "slab_gap_eV": 2.309, "highest_filled_state_shares": {"O": 0.95, "Si": 0.0, "Hf": 0.05, "Po": 0.0, "La": 0.0}, "lowest_empty_state_shares": {"O": 0.47, "Si": 0.02, "Hf": 0.04, "Po": 0.47, "La": 0.0}, "threshold_shift_V": -1.658, "largest_force_left_eV_per_angstrom": 0.666, "dopants": {"La": {"effective_coordination_number": 5.73, "oxygen_bond_angstrom": 2.453, "share_of_its_oxygens_on_Si": 0.14, "share_of_its_oxygens_on_Hf": 0.79}, "Po": {"effective_coordination_number": 3.77, "oxygen_bond_angstrom": 2.1, "share_of_its_oxygens_on_Si": 0.26, "share_of_its_oxygens_on_Hf": 0.58}}, "Si_O_Si_bridges": 43, "oxygens_on_one_Si": 10, "O_O_bonds": 0}, "structure_from_the_learned_potentials": {"cell_angstrom": [10.5, 10.5, 30.0], "elements": "O Si O Si O O Si Si O Si O Si O O O O Si O O O O Si Si O O O Si O O O O O Si O O O O Si O O O O Si O O Si Si Si O O O Si O O Si O O O O O O Si Si O O O O O Si Si Si Si O Hf O O Hf O O O Hf Hf O O O Hf O Hf O Hf O O Hf O O O O Hf O O O O O Hf Hf O O Hf Hf O O Hf Hf O Hf O O Hf O O O O O O O O Hf O Hf O Hf O O O O O O Hf O O O Hf Hf Hf O O Po La Po O Po O Po O O Po O O Po O O O La O O O O", "tags": "00111000011111000101011110011001010101110110101111110011011000000000001111222222211212111121222212111111212122222222212111122221112212121111211111111111111111111111111", "positions_angstrom": [[10.264, 2.8, 5.61], [2.263, 7.018, 7.155], [4.741, 5.306, 12.312], [7.275, 10.327, 12.418], [4.269, 7.401, 10.858], [3.798, 2.827, 8.4], [10.419, 5.594, 7.65], [8.931, 3.667, 6.119], [3.517, 6.931, 6.152], [5.443, 6.404, 11.33], [4.262, 0.825, 10.135], [3.806, 2.385, 9.975], [6.816, 6.814, 12.141], [6.419, 0.601, 13.517], [2.628, 7.058, 8.735], [5.298, 7.05, 7.976], [6.586, 6.3, 8.568], [9.101, 0.388, 9.323], [7.691, 7.498, 8.633], [8.819, 6.193, 10.643], [1.378, 5.684, 6.972], [1.498, 1.68, 11.605], [8.213, 8.798, 14.748], [9.131, 2.76, 10.178], [2.839, 3.336, 14.61], [4.754, 1.205, 6.458], [3.985, 2.627, 6.795], [6.787, 1.58, 9.892], [0.576, 0.406, 11.074], [5.816, 10.239, 8.429], [1.142, 0.468, 6.241], [6.356, 9.871, 11.135], [9.658, 3.0, 8.681], [7.933, 7.205, 14.811], [2.437, 2.69, 6.247], [7.126, 4.22, 11.908], [10.167, 6.987, 8.427], [8.001, 5.642, 11.962], [4.765, 3.148, 11.039], [8.135, 9.174, 13.154], [7.506, 3.908, 5.333], [1.924, 8.404, 11.083], [5.764, 0.311, 9.919], [3.308, 9.922, 7.551], [0.635, 2.838, 12.396], [5.055, 7.336, 6.388], [10.434, 10.071, 9.798], [9.066, 7.355, 9.545], [6.079, 5.728, 9.984], [8.383, 0.895, 11.864], [9.71, 8.671, 10.28], [5.543, 3.851, 12.309], [1.452, 8.335, 6.647], [1.031, 9.946, 8.647], [2.703, 7.108, 10.389], [2.242, 2.461, 10.401], [5.306, 8.948, 6.165], [2.09, 5.752, 11.035], [7.637, 6.08, 17.202], [5.923, 6.235, 5.523], [10.247, 4.506, 8.833], [1.723, 9.815, 7.226], [6.281, 4.722, 6.094], [6.855, 5.044, 7.584], [4.933, 3.802, 6.166], [8.547, 2.899, 7.502], [9.44, 5.187, 6.429], [0.447, 2.175, 8.095], [0.943, 2.064, 6.526], [4.836, 10.209, 7.123], [6.254, 0.55, 15.15], [8.314, 1.395, 10.329], [9.505, 5.53, 19.117], [7.498, 4.987, 18.99], [0.547, 6.302, 24.604], [0.541, 8.744, 24.665], [9.296, 2.356, 24.242], [2.292, 6.351, 22.645], [4.042, 6.301, 24.602], [2.293, 1.104, 22.661], [2.292, 7.597, 24.234], [2.299, 6.299, 20.408], [2.034, 2.481, 19.686], [9.293, 9.076, 22.852], [0.348, 4.151, 14.672], [5.795, 2.356, 24.243], [5.185, 2.279, 19.678], [1.795, 3.66, 16.448], [9.155, 5.311, 13.056], [9.476, 6.893, 20.554], [5.79, 6.355, 22.644], [7.386, 3.389, 17.906], [0.546, 4.938, 23.127], [2.293, 3.822, 22.846], [7.544, 8.744, 24.667], [0.544, 3.5, 24.661], [1.775, 9.387, 17.383], [9.293, 7.6, 24.235], [9.353, 2.418, 19.674], [9.682, 9.092, 15.362], [5.675, 9.367, 19.241], [6.937, 1.708, 16.01], [0.806, 7.655, 20.431], [5.465, 6.508, 20.587], [4.043, 10.19, 23.143], [0.519, 10.371, 20.969], [9.296, 6.352, 22.648], [0.44, 3.696, 19.505], [7.545, 10.192, 23.145], [5.795, 3.826, 22.848], [7.545, 1.058, 24.62], [2.294, 2.354, 24.243], [0.543, 10.19, 23.144], [9.297, 3.822, 22.844], [7.547, 4.938, 23.124], [0.547, 1.057, 24.62], [4.042, 8.742, 24.663], [9.329, 0.469, 20.19], [4.045, 1.056, 24.618], [3.62, 3.396, 17.309], [7.458, 5.132, 21.017], [10.076, 0.503, 17.964], [1.612, 5.668, 16.324], [5.795, 9.08, 22.856], [7.547, 3.501, 24.658], [5.794, 1.108, 22.661], [5.793, 7.598, 24.234], [0.555, 5.105, 21.049], [0.538, 10.402, 16.337], [0.03, 3.384, 17.474], [4.043, 4.938, 23.126], [2.292, 9.077, 22.852], [9.122, 8.846, 19.581], [9.294, 1.103, 22.662], [7.276, 7.203, 19.759], [7.542, 6.304, 24.598], [1.631, 6.89, 13.739], [3.714, 3.543, 19.341], [5.467, 5.242, 18.978], [7.585, 10.486, 21.1], [4.043, 3.499, 24.659], [5.763, 0.595, 20.436], [3.013, 1.279, 14.528], [8.676, 1.969, 17.375], [4.65, 0.56, 15.349], [5.5, 3.219, 13.758], [7.417, 8.875, 18.361], [5.614, 4.02, 16.057], [9.263, 3.063, 13.898], [3.951, 4.966, 20.972], [9.133, 5.921, 15.87], [2.978, 7.288, 18.585], [0.987, 8.645, 12.962], [9.568, 1.642, 15.467], [3.867, 7.597, 20.804], [2.931, 7.196, 16.582], [2.627, 1.113, 12.593], [7.023, 9.617, 15.532], [1.813, 4.818, 13.014], [4.51, 6.014, 16.155], [7.64, 0.526, 18.592], [1.757, 1.512, 16.055], [2.316, 9.555, 19.748], [8.159, 4.192, 15.342], [4.051, 10.396, 21.037], [1.805, 9.872, 14.433], [2.07, 4.894, 18.951]]}, "structure_after_r2SCAN": {"cell_angstrom": [10.5, 10.5, 30.0], "elements": "O Si O Si O O Si Si O Si O Si O O O O Si O O O O Si Si O O O Si O O O O O Si O O O O Si O O O O Si O O Si Si Si O O O Si O O Si O O O O O O Si Si O O O O O Si Si Si Si O Hf O O Hf O O O Hf Hf O O O Hf O Hf O Hf O O Hf O O O O Hf O O O O O Hf Hf O O Hf Hf O O Hf Hf O Hf O O Hf O O O O O O O O Hf O Hf O Hf O O O O O O Hf O O O Hf Hf Hf O O Po La Po O Po O Po O O Po O O Po O O O La O O O O", "tags": "00111000011111000101011110011001010101110110101111110011011000000000001111222222211212111121222212111111212122222222212111122221112212121111211111111111111111111111111", "positions_angstrom": [[10.264, 2.8, 5.61], [2.263, 7.018, 7.155], [4.729, 5.288, 12.316], [7.204, 10.159, 12.294], [4.235, 7.37, 10.865], [3.798, 2.827, 8.4], [10.419, 5.594, 7.65], [8.931, 3.667, 6.119], [3.517, 6.931, 6.152], [5.409, 6.376, 11.325], [4.189, 0.812, 10.127], [3.713, 2.368, 9.946], [6.81, 6.733, 12.127], [6.312, 0.472, 13.331], [2.628, 7.058, 8.735], [5.298, 7.05, 7.976], [6.586, 6.3, 8.568], [9.037, 0.352, 9.209], [7.691, 7.498, 8.633], [8.782, 6.16, 10.588], [1.378, 5.684, 6.972], [1.377, 1.728, 11.495], [8.032, 8.595, 14.62], [9.084, 2.696, 10.149], [2.484, 3.489, 14.311], [4.754, 1.205, 6.458], [3.985, 2.627, 6.795], [6.718, 1.554, 9.934], [0.484, 0.422, 10.999], [5.816, 10.239, 8.429], [1.142, 0.468, 6.241], [6.285, 9.739, 11.016], [9.658, 3.0, 8.681], [7.891, 6.999, 14.804], [2.437, 2.69, 6.247], [7.051, 4.137, 11.936], [10.167, 6.987, 8.427], [7.968, 5.556, 11.89], [4.685, 3.183, 10.928], [8.01, 8.971, 13.019], [7.506, 3.908, 5.333], [1.913, 8.443, 11.052], [5.686, 0.288, 9.912], [3.308, 9.922, 7.551], [0.443, 2.801, 12.294], [5.055, 7.336, 6.388], [10.379, 10.072, 9.73], [9.054, 7.344, 9.529], [6.072, 5.716, 9.975], [8.349, 0.713, 11.766], [9.679, 8.673, 10.257], [5.416, 3.804, 12.242], [1.452, 8.335, 6.647], [1.031, 9.946, 8.647], [2.651, 7.078, 10.42], [2.133, 2.48, 10.286], [5.306, 8.948, 6.165], [2.002, 5.776, 11.119], [6.804, 5.774, 16.868], [5.923, 6.235, 5.523], [10.247, 4.506, 8.833], [1.723, 9.815, 7.226], [6.281, 4.722, 6.094], [6.855, 5.044, 7.584], [4.933, 3.802, 6.166], [8.547, 2.899, 7.502], [9.44, 5.187, 6.429], [0.447, 2.175, 8.095], [0.943, 2.064, 6.526], [4.836, 10.209, 7.123], [5.937, 0.309, 14.915], [8.262, 1.323, 10.262], [8.73, 5.505, 18.672], [6.816, 4.692, 18.729], [-0.24, 5.81, 24.23], [-0.245, 8.252, 24.292], [8.509, 1.864, 23.869], [1.506, 5.859, 22.272], [3.255, 5.809, 24.229], [1.507, 0.611, 22.288], [1.506, 7.105, 23.861], [1.508, 5.867, 19.97], [1.588, 2.014, 19.266], [8.506, 8.584, 22.479], [-0.113, 3.82, 14.672], [5.008, 1.864, 23.87], [4.649, 1.922, 19.361], [1.274, 3.608, 16.342], [9.195, 5.157, 12.876], [8.69, 6.693, 20.264], [5.003, 5.863, 22.271], [6.936, 3.149, 17.603], [-0.241, 4.446, 22.754], [1.506, 3.329, 22.472], [6.757, 8.252, 24.294], [-0.243, 3.008, 24.288], [1.488, 9.362, 17.039], [8.506, 7.107, 23.862], [8.723, 2.035, 19.416], [9.481, 9.003, 15.181], [4.884, 9.186, 18.693], [6.541, 1.461, 15.813], [0.054, 7.226, 20.228], [4.692, 6.098, 20.277], [3.257, 9.698, 22.77], [-0.262, 9.936, 20.638], [8.509, 5.859, 22.275], [-0.057, 3.076, 19.222], [6.758, 9.7, 22.772], [5.008, 3.334, 22.475], [6.758, 0.566, 24.247], [1.507, 1.861, 23.87], [-0.243, 9.698, 22.771], [8.51, 3.33, 22.47], [6.76, 4.446, 22.751], [-0.24, 0.564, 24.246], [3.255, 8.25, 24.29], [8.557, 0.101, 19.966], [3.258, 0.564, 24.245], [3.23, 3.128, 16.904], [6.71, 4.713, 20.681], [9.68, 0.292, 17.708], [1.161, 5.536, 15.759], [5.008, 8.588, 22.482], [6.76, 3.008, 24.285], [5.007, 0.615, 22.288], [5.006, 7.106, 23.861], [-0.101, 4.539, 20.594], [0.212, 10.406, 16.077], [-0.594, 3.172, 17.227], [3.256, 4.445, 22.753], [1.506, 8.584, 22.479], [8.404, 8.499, 19.244], [8.508, 0.61, 22.289], [6.425, 6.937, 19.488], [6.755, 5.811, 24.225], [1.445, 7.073, 13.698], [3.248, 3.185, 18.945], [4.77, 4.826, 18.625], [6.768, 9.959, 20.716], [3.256, 3.007, 24.286], [4.976, 0.18, 20.13], [2.774, 1.352, 14.358], [8.127, 1.628, 17.143], [4.329, 0.327, 15.008], [5.221, 3.038, 13.618], [6.68, 8.547, 18.023], [5.137, 4.043, 15.822], [8.848, 2.867, 13.789], [3.17, 4.546, 20.569], [8.613, 5.569, 16.096], [1.831, 6.976, 18.169], [0.782, 8.683, 12.776], [9.105, 1.392, 15.22], [3.094, 7.158, 20.316], [2.36, 7.152, 16.23], [2.561, 1.197, 12.433], [6.726, 9.368, 15.29], [1.192, 4.806, 13.11], [4.004, 6.052, 16.051], [7.149, 0.138, 18.231], [1.347, 1.572, 15.74], [1.54, 9.211, 19.403], [7.702, 4.07, 15.038], [3.28, 9.961, 20.669], [1.518, 10.004, 14.141], [1.425, 4.41, 18.379]]}, "run_times": ["melt and quench of 2 cells with the learned potential PET-MAD, 64 runs (167 atoms): 2,121 to 5,614 s each on 4 vCPUs (AMD EPYC, Intel Xeon).", "r²SCAN relaxation, 128 runs (167 atoms): 525 to 2,650 s each on 16 vCPUs (AMD EPYC, Intel Xeon).", "HSE06 single point, 4 runs (167 atoms): 605 to 1,013 s each on 16 vCPUs (AMD EPYC)."]}